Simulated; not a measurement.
{"formula": "C7H6N2S3", "space_group": "P2_1/c", "property": "Bader charges", "method": {"name": "r²SCAN+rVV10, with Bader's analysis of the density", "program": "our DFT code", "known_error": "In our tests on over 100 crystals, our DFT code's and VASP's mean charges of an element differed by 0.01 e in the median, and by about 0.3 e at most, in perchlorates, where our DFT code's match a calculation with all the electrons."}, "notes": ["Sites are numbered by element in the order of the structure's list, and are given only where an element's atoms differ by 0.05 e or more.", "A Bader charge is not an oxidation state: in a salt it's usually smaller, and in an alloy it also counts how the atoms share the space.", "Our own script averages the atoms' charges, and gives any maximum of the density on a bond between two like atoms of a non-metal or metalloid to those atoms."], "caution": "The crystal's structure or ground state is in some doubt; see the notes after the results.", "structure": {"cell": {"a": 5.69, "b": 7.405, "c": 20.219, "beta": 101.95}, "sites": [["C", "4e", 0.0641, 0.1009, 0.378], ["C", "4e", 0.0685, 0.0707, 0.3103], ["C", "4e", 0.1276, 0.6187, 0.2401], ["C", "4e", 0.1418, 0.6821, 0.1046], ["C", "4e", 0.3307, 0.6968, 0.2228], ["C", "4e", 0.3375, 0.7281, 0.1552], ["C", "4e", 0.4386, 0.658, 0.354], ["H", "4e", -0.015, 0.7392, 0.0068], ["H", "4e", 0.2237, 0.0058, 0.2974], ["H", "4e", 0.2177, 0.0095, 0.4719], ["H", "4e", 0.2787, 0.7127, 0.5278], ["H", "4e", 0.3875, -0.014, 0.4148], ["H", "4e", 0.4941, 0.7114, 0.6415], ["N", "4e", 0.1454, 0.7059, 0.0369], ["N", "4e", 0.2587, 0.062, 0.4291], ["S", "4e", 0.1503, 0.5773, 0.326], ["S", "4e", 0.4246, 0.156, 0.065], ["S", "4e", 0.4322, 0.2411, 0.2098]], "relaxed_in": "r²SCAN+rVV10", "starting_structure": "a measured one from the Crystallography Open Database"}, "values": {"mean_charges_e": {"C": -0.02, "H": 0.31, "N": -1.23, "S": 0.24}, "charges_of_unlike_sites_e": {"C1": 0.47, "C2": 0.01, "C3": -0.19, "C4": 0.46, "C5": -0.2, "C6": 0.01, "C7": -0.69, "H1": 0.43, "H2": 0.06, "H3": 0.45, "H4": 0.43, "H5": 0.41, "H6": 0.08, "S1": 0.33, "S2": 0.08, "S3": 0.31}, "mean_basin_volumes_Å3": {"C": 9.8, "H": 4.1, "N": 16.0, "S": 26.6}}, "ground_state": {"method": "r²SCAN+rVV10", "program": "our DFT code", "energy_above_hull_meV_per_atom": 179, "magnetic_order": "none"}, "notes_on_the_results": {"notes": ["The remaining notes are on the crystal's structure and ground state.", "In our tests on crystals of molecules, so narrow a gap in r²SCAN+rVV10 was typically 25 to 40% narrower than HSE06's, which may itself be too narrow."]}, "run_times": {"this_property": ["Our DFT code, r²SCAN+rVV10 single point with Bader charges (72 atoms, 48 k-points): 37 s on 16 vCPUs (AMD EPYC)."]}}